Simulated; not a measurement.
{"formula": "C2H4LiO5P", "space_group": "P2_1/c", "property": "band gap", "method": {"name": "HSE06, without phonons or spin–orbit coupling, but for the values that name the coupling", "program": "dft"}, "notes": ["HSE06's band edges were sought on its k-mesh, at points where the ground state's bands lie at or near their edges, and where its own levels pointed to a narrower gap. So a place that symmetry doesn't fix is usually taken from those bands, and is only rough.", "Coordinates of k are in the reciprocal axes of the conventional cell."], "structure": {"cell": {"a": 6.393, "b": 10.513, "c": 7.283, "beta": 94.64}, "sites": [["Li", "4e", 0.0995, 0.1774, 0.4302], ["H", "4e", 0.0904, 0.0968, 0.0838], ["H", "4e", 0.2788, 0.5516, 0.1042], ["H", "4e", 0.3887, 0.7362, 0.6534], ["H", "4e", 0.4063, 0.5925, 0.5286], ["C", "4e", 0.3898, 0.633, 0.6649], ["C", "4e", 0.4347, 0.094, 0.699], ["P", "4e", 0.1369, 0.5848, 0.7383], ["O", "4e", 0.0318, 0.1473, 0.8883], ["O", "4e", 0.1229, 0.0654, 0.2152], ["O", "4e", 0.1305, 0.6124, 0.9406], ["O", "4e", 0.3538, 0.167, 0.5834], ["O", "4e", 0.3822, 0.5269, 0.2106]], "relaxed_in": "r²SCAN+rVV10", "starting_structure": "a measured one from the Crystallography Open Database"}, "values": {"band_gap_eV": 7.03, "gap_type": "direct", "valence_top_at": "near k = (0.08, 0, 0.23)", "conduction_bottom_at": "near k = (0.08, 0, 0.23)", "least_direct_gap_eV": 7.03, "band_gap_with_spin_orbit_eV": 7.03}, "ground_state": {"method": "r²SCAN+rVV10", "program": "dft", "energy_above_hull_meV_per_atom": 110, "band_gap_eV": 5.69, "magnetic_order": "none"}, "notes_on_the_results": {"notes": ["The conduction bands are as low at Γ, to within 0.01 eV.", "Spin–orbit coupling doesn't change the gap in r²SCAN on this structure, and so is taken not to change HSE06's."], "on_the_method": {"known_error": "In our tests on 19 crystals other than halides to which it gave over 6 eV, HSE06 missed the measured gap, mostly an edge of absorption, by 0.65 eV on average, and was usually too narrow."}}, "run_times": {"this_property": ["HSE06 single point with band energies (52 atoms, 12 k-points, bands at 8 k-points): 51 s on 16 vCPUs (AMD EPYC).", "r²SCAN single point, 2 runs (52 atoms): 10 s (24 k-points) and 13 s (84 k-points) on 16 vCPUs (AMD EPYC).", "r²SCAN single point with band energies, 2 runs (52 atoms, 24 k-points): 12 s (bands at 30 k-points) and 27 s (bands at 76 k-points) on 16 vCPUs (AMD EPYC).", "r²SCAN+SOC single point with band energies (52 atoms, 24 k-points, with a search for the band edges over many further k-points): 28 s on 16 vCPUs (AMD EPYC).", "Together these used 38 vCPU-minutes.", "Of these, the runs added for a study of the band edges with spin–orbit coupling (methods run: r²SCAN, r²SCAN+SOC) used 24 vCPU-minutes.", "A calculation may also rest on runs that weren't added for it."]}}